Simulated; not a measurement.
{"formula": "Bi2Se3", "space_group": "R-3m", "property": "point defect", "of": {"defect": "interstitial Bi"}, "method": {"name": "r²SCAN+rVV10 supercell at one k-point, searched from several starting structures in PBEsol, corrected for its size, and set against HSE06's band edges, with the energies of the states that are stable or nearly so from a larger supercell of 95 atoms", "program": "VASP 6.6.1, with our DFT code for the band edges and the permittivity, and pydefect 0.10.1 for the correction", "known_error": "This sort of defect wasn't checked systematically, but donors' levels deeper than 0.1 eV were 0.4 eV from measured ones on average, and anion vacancies' 0.6 eV; formation energies were 0.5 eV off for Schottky and Frenkel pairs, nearly all in halides, and a like calculation of neutral oxygen vacancies was 0.8 eV off; those tests had no larger supercell."}, "notes": ["Charges from +3 to +1 were calculated, in a supercell of 50 atoms whose images lie 11.0 Å apart. There, at one mean-value k-point, away from Γ, VASP relaxed 16 defect structures with PBEsol, and then, with r²SCAN+rVV10, the best at each charge that the defect held. A relaxation stops, often at its first step in the second functional, once it is predicted to gain under 4 meV more in the first or 8 meV in the second, and that gain is counted. One that runs out of steps may have up to 50 meV left. The size correction (after Kumagai and Oba) uses a static permittivity of 14 to 81 by axis.", "Only its likeliest places were calculated, so a lower one may have been missed. Only the nearest neighbours are listed, so longer bonds may be left out.", "The remaining notes are on the crystal's structure and ground state.", "Without spin–orbit coupling, the gap in r²SCAN+rVV10 of a compound of Pb, Bi or Po can be far wider than the real one, as it is in PbTe and Bi₂Te₃.", "With spin–orbit coupling a gap in r²SCAN+rVV10 is usually too narrow, so it needn't be nearer the real one than the gap without."], "caution": "Some of these results are doubtful; see the notes after them.", "values": {"host_band_gap_eV": 0.82, "stable_charges": [3, 2, 1, 0], "further_charges_may_be_stable": true, "transition_levels": [{"charges": "+3/+2", "above_valence_band_eV": 0.81, "below_conduction_band_eV": 0.01, "kind": "shallow donor"}, {"charges": "+2/+1", "above_valence_band_eV": 0.82, "below_conduction_band_eV": 0.0, "kind": "shallow donor"}, {"charges": "+1/0", "above_valence_band_eV": 0.82, "below_conduction_band_eV": 0.0, "kind": "shallow donor"}], "formation_energy_with_fermi_level_at_valence_band_top_eV": {"+3": -0.77, "+2": 0.04, "+1": 0.85, "0": 1.68}, "formation_energy_with_fermi_level_in_mid_gap_eV": 0.46, "growth_for_these_energies": {"favours_the_defect": "most", "chemical_potentials_from_elements_at_0_K_eV": {"Bi": 0.0}, "in_equilibrium_with": ["elemental Bi"]}, "opposite_growth": {"chemical_potentials_from_elements_at_0_K_eV": {"Bi": -1.1}, "in_equilibrium_with": ["elemental Se"], "adds_to_formation_energy_eV": 1.1}}, "structure": {"cell": {"a": 4.144, "c": 29.345}, "sites": [["Bi", "6c", 0, 0, 0.3992], ["Se", "3a", 0, 0, 0], ["Se", "6c", 0, 0, 0.2145]], "relaxed_in": "r²SCAN+rVV10", "starting_structure": "a measured one from the Crystallography Open Database"}, "ground_state": {"method": "r²SCAN+rVV10", "program": "our DFT code", "energy_above_hull_meV_per_atom": 0, "magnetic_order": "none"}, "notes_on_the_results": {"notes": ["Aligned by the mean electrostatic potential, HSE06's valence-band top lies 0.16 eV below r²SCAN+rVV10's, and its conduction-band bottom 0.06 eV above r²SCAN+rVV10's, whose gap is 0.61 eV with the supercell's settings. Spin–orbit coupling is left out, and may narrow that gap by up to about 1 eV. Unless it is said below, a deep level stays put while those edges move, so its depth changes by that edge's shift.", "With r²SCAN+rVV10, VASP also relaxed the states that are stable or nearly so in a larger supercell, of 95 atoms whose images lie 14.3 Å apart, and corrected them likewise. That changed their energies by +0.14 eV at +3. The results include those changes, while the structures and any other state's energy are the first cell's. Counting from the valence-band top, the first cell alone gave (+3/+2) shallow, about 0.01 eV from the conduction-band bottom by a hydrogen-like model; (+2/+1) shallow, under 0.01 eV from the conduction-band bottom by a hydrogen-like model; (+1/0) shallow, under 0.01 eV from the conduction-band bottom by a hydrogen-like model. A still larger cell might move the formation energy by up to as much again, either way.", "The level (+3/+2) is shallow: no deeper state of its electron was found by a search that began in PBEsol, and a hydrogen-like model with a calculated band mass of 0.17 free-electron masses binds it by roughly 0.01 eV. The level (+2/+1) is shallow: no deeper state of its electron was found by a search that began in PBEsol, and a hydrogen-like model with a calculated band mass of 0.17 free-electron masses binds it by under 0.01 eV. The level (+1/0) is shallow: no supercell had that charge, and a hydrogen-like model with a calculated band mass of 0.17 free-electron masses binds it by under 0.01 eV.", "At a charge of +3, it has 6 Se at 2.86 Å and 2 Bi at 3.45 Å.", "No run was made at a charge of 0, so a deeper state there isn't ruled out. No run was made at a negative charge, since the search stops where PBEsol shows no level of the defect's own for more electrons, so such a state isn't ruled out.", "With the Fermi level less than 0.26 eV above the valence-band top its energy is below zero, so it would form until it had pushed the Fermi level back."]}, "run_times": {"this_property": ["Our DFT code, r²SCAN single point, 2 runs (5 atoms): 5 s (100 k-points) and 8 s (338 k-points) on 4 vCPUs (AMD EPYC).", "Our DFT code, r²SCAN single point with band energies, 3 runs (5 atoms): from 4 s (121 k-points, bands at 4 k-points) to 13 s (200 k-points, bands at 104 k-points) on 4 vCPUs (AMD EPYC), summing to 25 s.", "Our DFT code, HSE06 single point with band energies (5 atoms, 121 k-points, bands at 4 k-points): 66 s on 16 vCPUs (AMD EPYC).", "Our DFT code, r²SCAN DFPT Γ-point phonons, permittivity and Born charges with their ground state (5 atoms, 338 k-points, further k-points of its own for the field's response): 59 s on 16 vCPUs (AMD EPYC).", "pydefect, finite-size charge corrections, 20 runs: 2 to 4 s each on 4 vCPUs (Intel Xeon), summing to 47 s.", "Its runs, timed or not, include those on the perfect crystal, and any on an element, but not those behind its hull of competing phases."]}}